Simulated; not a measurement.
{"series": "dissociative adsorption, as the crystal changes (reaction: Ge₂H₆(g) → GeH₃* + GeH₃*; face: (111)-2×2 with adatoms; cover of the other sites: none; site: an adatom and the nearest rest atom)", "what_changes": "the crystal", "about": "These values are gathered from the members' own records, and the series may have further members that aren't given here. A pair of members is compared in the methods that have both. The methods disagree on it if two put it in opposite orders, each by more than any stated margin, and it's otherwise too close to tell if one is within that margin. Signs are counted likewise. A percentage is null where the mean size is within the margin. Agreement between methods doesn't show that they're right.", "quantities": [{"quantity": "the barrier from the lowest earlier minimum on the surface to the saddle, in eV", "methods_and_checks": ["Plane-wave PAW DFT on slabs in the DFT code, with no zero-point terms. A learned potential proposed the structures, r²SCAN+rVV10 converged them, and any other method is a single point on those. This sort of step missed our check against measurements. Against 3 measured activation energies of hydrides' and HCl's sticking on Si(001) and Ge(001), with zero-point terms added and the lowest of our mechanisms for each, r²SCAN+rVV10 was off by 0.33 eV on average (98% of their mean size), and too low in each. On the same structures the error was 0.26 eV (77%) in HSE06-D3(BJ), 0.21 eV (62%) in rev-vdW-DF2, 0.19 eV (57%) in RPBE. An apparent activation energy of sticking is only a rough measure of the saddle's energy from the gas. RPBE has no dispersion term, so can put a state that dispersion binds, as it does a large adsorbed molecule, far too high. The methods' agreement is therefore also counted without it."], "members": [{"member": "Ge, at an adatom and the nearest rest atom (bare Ge and bare Ge)", "r²SCAN+rVV10": 0.79, "HSE06-D3(BJ)": 0.87, "rev-vdW-DF2": 0.86, "RPBE": 0.86}, {"member": "Si, at an adatom and the nearest rest atom (bare Si and bare Si)", "r²SCAN+rVV10": 0.5, "HSE06-D3(BJ)": 0.52, "rev-vdW-DF2": 0.52, "RPBE": 0.51}], "agreement": {"margin": 0.03, "all methods but RPBE": {"on_each_member's_sign": {"agree": 2, "disagree": 0}, "on_each_pair's_order": {"agree": 1, "disagree": 0}}, "all methods": {"on_each_member's_sign": {"agree": 2, "disagree": 0}, "on_each_pair's_order": {"agree": 1, "disagree": 0}}, "HSE06-D3(BJ) against r²SCAN+rVV10": {"on_each_member's_sign": {"agree": 2, "disagree": 0}, "on_each_pair's_order": {"agree": 1, "disagree": 0}, "mean_difference": 0.05, "mean_absolute_difference_as_percent_of_the_mean_size": 7.8, "mean_absolute_difference_in_changes_between_members_as_percent_of_their_mean_size": 20.7}, "rev-vdW-DF2 against r²SCAN+rVV10": {"on_each_member's_sign": {"agree": 2, "disagree": 0}, "on_each_pair's_order": {"agree": 1, "disagree": 0}, "mean_difference": 0.045, "mean_absolute_difference_as_percent_of_the_mean_size": 7.0, "mean_absolute_difference_in_changes_between_members_as_percent_of_their_mean_size": 17.2}, "RPBE against r²SCAN+rVV10": {"on_each_member's_sign": {"agree": 2, "disagree": 0}, "on_each_pair's_order": {"agree": 1, "disagree": 0}, "mean_difference": 0.04, "mean_absolute_difference_as_percent_of_the_mean_size": 6.2, "mean_absolute_difference_in_changes_between_members_as_percent_of_their_mean_size": 20.7}}}, {"quantity": "the largest rise on the whole way from the reactants to the products, any desorption included, in eV", "methods_and_checks": ["Plane-wave PAW DFT on slabs in the DFT code, with no zero-point terms. A learned potential proposed the structures, r²SCAN+rVV10 converged them, and any other method is a single point on those. This sort of step missed our check against measurements. Against 3 measured activation energies of hydrides' and HCl's sticking on Si(001) and Ge(001), with zero-point terms added and the lowest of our mechanisms for each, r²SCAN+rVV10 was off by 0.33 eV on average (98% of their mean size), and too low in each. On the same structures the error was 0.26 eV (77%) in HSE06-D3(BJ), 0.21 eV (62%) in rev-vdW-DF2, 0.19 eV (57%) in RPBE. An apparent activation energy of sticking is only a rough measure of the saddle's energy from the gas. RPBE has no dispersion term, so can put a state that dispersion binds, as it does a large adsorbed molecule, far too high. The methods' agreement is therefore also counted without it."], "members": [{"member": "Ge, at an adatom and the nearest rest atom (bare Ge and bare Ge)", "r²SCAN+rVV10": 0.79, "HSE06-D3(BJ)": 0.87, "rev-vdW-DF2": 0.86, "RPBE": 1.09}, {"member": "Si, at an adatom and the nearest rest atom (bare Si and bare Si)", "r²SCAN+rVV10": 0.5, "HSE06-D3(BJ)": 0.52, "rev-vdW-DF2": 0.52, "RPBE": 0.73}], "agreement": {"margin": 0.03, "all methods but RPBE": {"on_each_member's_sign": {"agree": 2, "disagree": 0}, "on_each_pair's_order": {"agree": 1, "disagree": 0}}, "all methods": {"on_each_member's_sign": {"agree": 2, "disagree": 0}, "on_each_pair's_order": {"agree": 1, "disagree": 0}}, "HSE06-D3(BJ) against r²SCAN+rVV10": {"on_each_member's_sign": {"agree": 2, "disagree": 0}, "on_each_pair's_order": {"agree": 1, "disagree": 0}, "mean_difference": 0.05, "mean_absolute_difference_as_percent_of_the_mean_size": 7.8, "mean_absolute_difference_in_changes_between_members_as_percent_of_their_mean_size": 20.7}, "rev-vdW-DF2 against r²SCAN+rVV10": {"on_each_member's_sign": {"agree": 2, "disagree": 0}, "on_each_pair's_order": {"agree": 1, "disagree": 0}, "mean_difference": 0.045, "mean_absolute_difference_as_percent_of_the_mean_size": 7.0, "mean_absolute_difference_in_changes_between_members_as_percent_of_their_mean_size": 17.2}, "RPBE against r²SCAN+rVV10": {"on_each_member's_sign": {"agree": 2, "disagree": 0}, "on_each_pair's_order": {"agree": 1, "disagree": 0}, "mean_difference": 0.265, "mean_absolute_difference_as_percent_of_the_mean_size": 41.1, "mean_absolute_difference_in_changes_between_members_as_percent_of_their_mean_size": 24.1}}}, {"quantity": "the saddle's energy from the gas, in eV", "methods_and_checks": ["Plane-wave PAW DFT on slabs in the DFT code, with no zero-point terms. A learned potential proposed the structures, r²SCAN+rVV10 converged them, and any other method is a single point on those. This sort of step missed our check against measurements. Against 3 measured activation energies of hydrides' and HCl's sticking on Si(001) and Ge(001), with zero-point terms added and the lowest of our mechanisms for each, r²SCAN+rVV10 was off by 0.33 eV on average (98% of their mean size), and too low in each. On the same structures the error was 0.26 eV (77%) in HSE06-D3(BJ), 0.21 eV (62%) in rev-vdW-DF2, 0.19 eV (57%) in RPBE. An apparent activation energy of sticking is only a rough measure of the saddle's energy from the gas. RPBE has no dispersion term, so can put a state that dispersion binds, as it does a large adsorbed molecule, far too high. The methods' agreement is therefore also counted without it."], "members": [{"member": "Ge, at an adatom and the nearest rest atom (bare Ge and bare Ge)", "r²SCAN+rVV10": 0.41, "HSE06-D3(BJ)": 0.28, "rev-vdW-DF2": 0.5, "RPBE": 1.09}, {"member": "Si, at an adatom and the nearest rest atom (bare Si and bare Si)", "r²SCAN+rVV10": 0.12, "HSE06-D3(BJ)": -0.06, "rev-vdW-DF2": 0.12, "RPBE": 0.73}], "agreement": {"margin": 0.03, "all methods but RPBE": {"on_each_member's_sign": {"agree": 1, "disagree": 1}, "on_each_pair's_order": {"agree": 1, "disagree": 0}}, "all methods": {"on_each_member's_sign": {"agree": 1, "disagree": 1}, "on_each_pair's_order": {"agree": 1, "disagree": 0}}, "HSE06-D3(BJ) against r²SCAN+rVV10": {"on_each_member's_sign": {"agree": 1, "disagree": 1}, "on_each_pair's_order": {"agree": 1, "disagree": 0}, "mean_difference": -0.155, "mean_absolute_difference_as_percent_of_the_mean_size": 58.5, "mean_absolute_difference_in_changes_between_members_as_percent_of_their_mean_size": 17.2}, "rev-vdW-DF2 against r²SCAN+rVV10": {"on_each_member's_sign": {"agree": 2, "disagree": 0}, "on_each_pair's_order": {"agree": 1, "disagree": 0}, "mean_difference": 0.045, "mean_absolute_difference_as_percent_of_the_mean_size": 17.0, "mean_absolute_difference_in_changes_between_members_as_percent_of_their_mean_size": 31.0}, "RPBE against r²SCAN+rVV10": {"on_each_member's_sign": {"agree": 2, "disagree": 0}, "on_each_pair's_order": {"agree": 1, "disagree": 0}, "mean_difference": 0.645, "mean_absolute_difference_as_percent_of_the_mean_size": 243.4, "mean_absolute_difference_in_changes_between_members_as_percent_of_their_mean_size": 24.1}}}, {"quantity": "the adsorption energy, in eV", "methods_and_checks": ["Plane-wave PAW DFT on slabs in the DFT code, with no zero-point terms. A learned potential proposed the structures, r²SCAN+rVV10 converged them, and any other method is a single point on those. This sort of step missed our check against measurements. Against 3 measured activation energies of hydrides' and HCl's sticking on Si(001) and Ge(001), with zero-point terms added and the lowest of our mechanisms for each, r²SCAN+rVV10 was off by 0.33 eV on average (98% of their mean size), and too low in each. On the same structures the error was 0.26 eV (77%) in HSE06-D3(BJ), 0.21 eV (62%) in rev-vdW-DF2, 0.19 eV (57%) in RPBE. An apparent activation energy of sticking is only a rough measure of the saddle's energy from the gas. RPBE has no dispersion term, so can put a state that dispersion binds, as it does a large adsorbed molecule, far too high. The methods' agreement is therefore also counted without it."], "members": [{"member": "Ge, at an adatom and the nearest rest atom (bare Ge and bare Ge)", "r²SCAN+rVV10": -0.38, "HSE06-D3(BJ)": -0.59, "rev-vdW-DF2": -0.37, "RPBE": 0.22}, {"member": "Si, at an adatom and the nearest rest atom (bare Si and bare Si)", "r²SCAN+rVV10": -0.38, "HSE06-D3(BJ)": -0.58, "rev-vdW-DF2": -0.4, "RPBE": 0.22}], "agreement": {"margin": 0.03, "all methods but RPBE": {"on_each_member's_sign": {"agree": 2, "disagree": 0}, "on_each_pair's_order": {"agree": 0, "disagree": 0, "too_close_to_tell": 1}}, "all methods": {"on_each_member's_sign": {"agree": 0, "disagree": 2}, "on_each_pair's_order": {"agree": 0, "disagree": 0, "too_close_to_tell": 1}}, "HSE06-D3(BJ) against r²SCAN+rVV10": {"on_each_member's_sign": {"agree": 2, "disagree": 0}, "on_each_pair's_order": {"agree": 0, "disagree": 0, "too_close_to_tell": 1}, "mean_difference": -0.205, "mean_absolute_difference_as_percent_of_the_mean_size": 53.9, "mean_absolute_difference_in_changes_between_members_as_percent_of_their_mean_size": null}, "rev-vdW-DF2 against r²SCAN+rVV10": {"on_each_member's_sign": {"agree": 2, "disagree": 0}, "on_each_pair's_order": {"agree": 0, "disagree": 0, "too_close_to_tell": 1}, "mean_difference": -0.005, "mean_absolute_difference_as_percent_of_the_mean_size": 3.9, "mean_absolute_difference_in_changes_between_members_as_percent_of_their_mean_size": null}, "RPBE against r²SCAN+rVV10": {"on_each_member's_sign": {"agree": 0, "disagree": 2}, "on_each_pair's_order": {"agree": 0, "disagree": 0, "too_close_to_tell": 1}, "mean_difference": 0.6, "mean_absolute_difference_as_percent_of_the_mean_size": 157.9, "mean_absolute_difference_in_changes_between_members_as_percent_of_their_mean_size": null}}}, {"quantity": "the reaction energy, in eV", "methods_and_checks": ["Plane-wave PAW DFT on slabs in the DFT code, with no zero-point terms. A learned potential proposed the structures, r²SCAN+rVV10 converged them, and any other method is a single point on those. This sort of step missed our check against measurements. Against 3 measured activation energies of hydrides' and HCl's sticking on Si(001) and Ge(001), with zero-point terms added and the lowest of our mechanisms for each, r²SCAN+rVV10 was off by 0.33 eV on average (98% of their mean size), and too low in each. On the same structures the error was 0.26 eV (77%) in HSE06-D3(BJ), 0.21 eV (62%) in rev-vdW-DF2, 0.19 eV (57%) in RPBE. An apparent activation energy of sticking is only a rough measure of the saddle's energy from the gas. RPBE has no dispersion term, so can put a state that dispersion binds, as it does a large adsorbed molecule, far too high. The methods' agreement is therefore also counted without it."], "members": [{"member": "Ge, at an adatom and the nearest rest atom (bare Ge and bare Ge)", "r²SCAN+rVV10": -1.34, "HSE06-D3(BJ)": -1.6, "rev-vdW-DF2": -1.02, "RPBE": -0.58}, {"member": "Si, at an adatom and the nearest rest atom (bare Si and bare Si)", "r²SCAN+rVV10": -2.18, "HSE06-D3(BJ)": -2.47, "rev-vdW-DF2": -1.98, "RPBE": -1.48}], "agreement": {"margin": 0.03, "all methods but RPBE": {"on_each_member's_sign": {"agree": 2, "disagree": 0}, "on_each_pair's_order": {"agree": 1, "disagree": 0}}, "all methods": {"on_each_member's_sign": {"agree": 2, "disagree": 0}, "on_each_pair's_order": {"agree": 1, "disagree": 0}}, "HSE06-D3(BJ) against r²SCAN+rVV10": {"on_each_member's_sign": {"agree": 2, "disagree": 0}, "on_each_pair's_order": {"agree": 1, "disagree": 0}, "mean_difference": -0.275, "mean_absolute_difference_as_percent_of_the_mean_size": 15.6, "mean_absolute_difference_in_changes_between_members_as_percent_of_their_mean_size": 3.6}, "rev-vdW-DF2 against r²SCAN+rVV10": {"on_each_member's_sign": {"agree": 2, "disagree": 0}, "on_each_pair's_order": {"agree": 1, "disagree": 0}, "mean_difference": 0.26, "mean_absolute_difference_as_percent_of_the_mean_size": 14.8, "mean_absolute_difference_in_changes_between_members_as_percent_of_their_mean_size": 14.3}, "RPBE against r²SCAN+rVV10": {"on_each_member's_sign": {"agree": 2, "disagree": 0}, "on_each_pair's_order": {"agree": 1, "disagree": 0}, "mean_difference": 0.73, "mean_absolute_difference_as_percent_of_the_mean_size": 41.5, "mean_absolute_difference_in_changes_between_members_as_percent_of_their_mean_size": 7.1}}}]}